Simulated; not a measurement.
{"formula": "Mg(VO)2(PO4)2", "space_group": "P2_1/c", "property": "surface energy and band edges", "of": {"face": "(0 1 0)", "termination": "half a plane of O, with V at 0.20 Å beneath it as cut"}, "method": {"name": "r²SCAN+U (U = 1 eV on V) on a slab, with HSE06 for the band edges that are marked so", "program": "dft", "known_error": "Magnets with a gap are untested, and on ten faces of other crystals ionisation energies were on average 0.8 eV too low in r²SCAN and 0.4 eV off in HSE06, and up to 1.7 and 1.1 too low. No slab in those tests had a U."}, "notes": ["The slab was started in the crystal's magnetic order, and no other was tried at the face.", "The moments are sizes, for each element's outermost atoms, however deep those lie. Each is within a sphere whose radius is about 0.4 of its atom's shortest bond, so a change in that bond at the face changes the value by that alone.", "The cut leaves half of one plane on each side, and a face that ends in a whole plane can have very different values.", "The cut breaks 8.6 V–O (2.05 to 2.27 Å) and 4.3 Mg–O (2.05 Å) bonds per nm², for the two new faces together.", "In the slab's middle, the orbitals that have a U started from the crystal's own filling. Near its faces they went on from a thinner slab's, which had started from that too. The free atoms were slightly shaken. The outer ions' other fillings weren't searched, and one may lie lower.", "The slab is bare and stoichiometric. A learned potential (PET-OMat) chose its cut and starting positions, from which r²SCAN+U relaxed it, with its middle held. A reconstruction may have been missed.", "The remaining notes are on the crystal's structure and ground state.", "r²SCAN+U can choose the wrong magnetic order, or give one to a crystal that really has none.", "A U can give moments to a compound with one d electron that really has none, as it does the metal SrVO₃, and VO₂, whose ions really pair."], "caution": "Some of these results are doubtful; see the notes after them.", "values": {"surface_energy_J_per_m2": 0.72, "ionisation_energy_eV": 6.0, "electron_affinity_eV": 4.18, "ionisation_energy_hse06_eV": 7.05, "electron_affinity_hse06_eV": 3.63, "gap_at_face_eV": 1.82, "tensile_surface_stress_averaged_over_directions_N_per_m": 1.3, "outer_atoms_move_out_from_slab_middle_A": {"O": 0.0}, "moment_within_spheres_of_topmost_atoms_μB": {"V": 0.69}, "their_moment_within_spheres_in_the_crystal_μB": {"V": 0.73}}, "structure": {"cell": {"a": 6.326, "b": 7.325, "c": 7.367, "beta": 90.28}, "sites": [["Mg", "2a", 0, 0, 0], ["V", "4e", 0.2588, 0.2197, 0.6702], ["P", "4e", 0.2503, 0.6211, 0.8741], ["O", "4e", 0.0582, 0.7489, 0.382], ["O", "4e", 0.2208, 0.0051, 0.2073], ["O", "4e", 0.2318, 0.1621, 0.8857], ["O", "4e", 0.2621, 0.508, 0.0471], ["O", "4e", 0.4438, 0.744, 0.8542]], "relaxed_in": "r²SCAN+U (U = 1 eV on V)", "starting_structure": "a guess, made by putting other elements into another crystal's structure, and relaxing or resizing it with learned potentials", "slab": {"atoms": 90, "thickness_A": 22.0, "surface_cell": {"a": 6.33, "b": 7.37, "gamma": 90.3}}}, "ground_state": {"method": "r²SCAN+U", "program": "dft", "energy_above_hull_meV_per_atom": 0, "magnetic_order": "antiferromagnetic"}, "notes_on_the_results": {"notes": ["In HSE06 the crystal and the slab may have their open shells in different states, so its band edges are less sure."]}, "run_times": {"this_property": ["The learned potential PET-OMat, first guess at the structure, which DFT may not use (30 atoms): 9 s on 4 vCPUs (Intel Xeon).", "The learned potential PET-OMat, screening and relaxations of candidate slabs, 4 runs: from 3.8 min (at most 96 atoms, 1 face) to 12 min (at most 200 atoms, 5 faces) on 16 vCPUs, summing to 31 min.", "r²SCAN+U relaxation in a fixed cell, 8 runs (spin-polarised): from 38 s (30 atoms, 54 k-points, 7 steps) to 6.5 min (90 atoms, 4 k-points, cell with vacuum, 17 steps) on 16 vCPUs, summing to 20 min.", "r²SCAN+U single point, 11 runs (spin-polarised): from 15 s (30 atoms, 54 k-points) to 2.3 min (90 atoms, 8 k-points, cell with vacuum) on 16 vCPUs (Intel Xeon), summing to 11 min.", "r²SCAN+U single point with band energies, 3 runs (spin-polarised): from 16 s (30 atoms, 24 k-points, bands at 1 k-point) to 3.7 min (90 atoms, 8 k-points, bands at 17 k-points, cell with vacuum) on 16 vCPUs (Intel Xeon), summing to 6.8 min.", "HSE06 single point with band energies (30 atoms, 24 k-points, bands at 4 k-points, spin-polarised): 75 s on 16 vCPUs (AMD EPYC).", "HSE06 single point, 2 runs (60 atoms, 4 k-points, spin-polarised, cell with vacuum): 59 to 69 min each on 16 vCPUs (Intel Xeon).", "Together these used 53 vCPU-hours.", "These runs were for 3 cuts of its faces together."]}}